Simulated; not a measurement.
{"formula": "Mg6GaO8", "space_group": "Fm-3m", "property": "phonon spectrum", "method": {"name": "harmonic phonons by finite displacements in r²SCAN", "program": "The DFT code for the forces and phonopy 4.13 for the interpolation, with our own scripts for the force constants and sums", "known_error": "In our tests on crystals that r²SCAN makes magnetic metals, the highest optical frequency at Γ, without any longitudinal shift, was typically 4% from the measured one and at worst 19% (12 crystals), but it gave a stable ferromagnet (hcp Co) a large imaginary mode in two programs."}, "notes": ["The force constants are from frozen waves at 3 distinct wavevectors, on a superlattice that is at least 11 Å across.", "The electrons are smeared by 0.15 eV, which weakens any anomaly that comes from the Fermi surface.", "The sums over the modes are given whether or not the crystal survives to each temperature, and leave out anharmonicity, thermal expansion, the electrons' part and the spins' part.", "The k-points can move a metal's low modes far: in our tests a denser mesh raised one by half in one metal, and made a large imaginary one real in another.", "The spectrum is that of this magnetic state, and weak moments that the real metal lacks could hide an instability.", "An instability that the Fermi surface causes between the calculated wavevectors could be missed, as could a weak one to a uniform strain.", "The Debye temperature is that of a Debye spectrum with the same mean frequency, and can lie far from the usual one, which rests on the sound waves.", "The dispersion's lines are in the reciprocal axes of the conventional cell, and run from Γ up to the wave that doubles the primitive cell. A point with * is interpolated, which is least sure for the lowest branches, and can make a real mode imaginary.", "The remaining notes are on the crystal's structure and ground state.", "r²SCAN can give a metal moments that are too large, or that the real one lacks, and can choose the wrong order."], "caution": "Some of these results are doubtful; see the notes after them.", "structure": {"cell": {"a": 8.4}, "sites": [["Mg", "24d", 0, 0.25, 0.25], ["Ga", "4a", 0, 0, 0], ["O", "8c", 0.25, 0.25, 0.25], ["O", "24e", 0.2342, 0, 0]], "relaxed_in": "r²SCAN", "starting_structure": "a calculated one from the Alexandria database"}, "values": {"has_imaginary_modes": false, "highest_frequency_cm-1": 586, "optical_frequencies_at_gamma_cm-1": [214, 214, 214, 215, 215, 215, 284, 284, 296, 296, 296, 334, 334, 334, 361, 361, 361, 364, 364, 364, 366, 366, 381, 381, 381, 424, 424, 424, 444, 444, 444, 452, 452, 452, 548, 553, 553, 553, 568, 568, 568, 571], "frequencies_at_zone_boundary_cm-1": {"L": [133, 133, 191, 191, 194, 207, 220, 220, 284, 290, 290, 294, 322, 322, 325, 338, 338, 356, 356, 371, 387, 387, 390, 391, 391, 395, 395, 421, 421, 424, 427, 427, 437, 442, 460, 477, 477, 492, 517, 538, 538, 541, 541, 558, 567], "X": [169, 169, 176, 176, 208, 218, 265, 265, 275, 287, 300, 300, 309, 309, 320, 325, 330, 367, 367, 368, 372, 373, 380, 380, 405, 405, 415, 416, 416, 419, 429, 447, 457, 457, 465, 475, 500, 500, 508, 508, 528, 529, 529, 529, 576]}, "dispersion_cm-1": {"(ζ, 0, 0)": {"ζ = 0": [0, 0, 0, 214, 214, 214, 215, 215, 215, 284, 284, 296, 296, 296, 334, 334, 334, 361, 361, 361, 364, 364, 364, 366, 366, 381, 381, 381, 424, 424, 424, 444, 444, 444, 452, 452, 452, 548, 553, 553, 553, 568, 568, 568, 571], "ζ = 1/2*": [100, 100, 150, 207, 207, 216, 230, 236, 236, 280, 296, 301, 301, 309, 316, 316, 334, 364, 364, 369, 369, 384, 384, 394, 394, 394, 404, 407, 416, 419, 419, 437, 444, 444, 464, 464, 464, 484, 538, 542, 542, 551, 551, 554, 586], "ζ = 1": [169, 169, 176, 176, 208, 218, 265, 265, 275, 287, 300, 300, 309, 309, 320, 325, 330, 367, 367, 368, 372, 373, 380, 380, 405, 405, 415, 416, 416, 419, 429, 447, 457, 457, 465, 475, 500, 500, 508, 508, 528, 529, 529, 529, 576]}, "(ζ, ζ, 0)": {"ζ = 0": [0, 0, 0, 214, 214, 214, 215, 215, 215, 284, 284, 296, 296, 296, 334, 334, 334, 361, 361, 361, 364, 364, 364, 366, 366, 381, 381, 381, 424, 424, 424, 444, 444, 444, 452, 452, 452, 548, 553, 553, 553, 568, 568, 568, 571], "ζ = 1/2*": [126, 143, 179, 203, 203, 222, 225, 234, 257, 266, 287, 296, 321, 323, 329, 334, 336, 358, 365, 381, 384, 387, 389, 389, 392, 394, 398, 403, 413, 413, 424, 445, 454, 454, 463, 464, 470, 490, 526, 531, 534, 544, 545, 553, 570], "ζ = 1": [169, 169, 176, 176, 208, 218, 265, 265, 275, 287, 300, 300, 309, 309, 320, 325, 330, 367, 367, 368, 372, 373, 380, 380, 405, 405, 415, 416, 416, 419, 429, 447, 457, 457, 465, 475, 500, 500, 508, 508, 528, 529, 529, 529, 576]}, "(ζ, ζ, ζ)": {"ζ = 0": [0, 0, 0, 214, 214, 214, 215, 215, 215, 284, 284, 296, 296, 296, 334, 334, 334, 361, 361, 361, 364, 364, 364, 366, 366, 381, 381, 381, 424, 424, 424, 444, 444, 444, 452, 452, 452, 548, 553, 553, 553, 568, 568, 568, 571], "ζ = 1/4*": [81, 81, 139, 211, 213, 213, 219, 219, 234, 282, 282, 295, 311, 311, 326, 326, 332, 364, 364, 375, 378, 378, 381, 381, 383, 386, 386, 416, 417, 417, 419, 436, 441, 441, 461, 461, 464, 494, 544, 544, 547, 555, 558, 558, 583], "ζ = 1/2": [133, 133, 191, 191, 194, 207, 220, 220, 284, 290, 290, 294, 322, 322, 325, 338, 338, 356, 356, 371, 387, 387, 390, 391, 391, 395, 395, 421, 421, 424, 427, 427, 437, 442, 460, 477, 477, 492, 517, 538, 538, 541, 541, 558, 567]}}, "density_of_states": {"bin_width_cm-1": 40, "percent_of_modes": [0, 0, 1, 3, 4, 9, 4, 8, 10, 19, 13, 10, 5, 12, 2]}, "mean_frequency_cm-1": 374, "mean_frequency_by_element_cm-1": {"Mg": 324, "Ga": 216, "O": 430}, "debye_temperature_of_the_mean_frequency_K": 717, "widest_gap_cm-1": 0, "zero_point_energy_meV_per_atom": 69.5, "vibrational_free_energy_meV_per_atom": {"50 K": 69, "100 K": 69, "200 K": 64, "298 K": 52, "600 K": -21, "1000 K": -173}, "vibrational_entropy_J_per_K_mol_atoms": {"50 K": 0.2, "100 K": 1.9, "200 K": 8.4, "298 K": 15.1, "600 K": 30.1, "1000 K": 42.3}, "isochoric_heat_capacity_J_per_K_mol_atoms": {"50 K": 0.8, "100 K": 4.9, "200 K": 14.2, "298 K": 19.0, "600 K": 23.2, "1000 K": 24.3}, "isochoric_specific_heat_at_298_K_J_per_g_K": 0.828, "mean_on_site_force_constant_N_per_m": {"Mg": 162, "Ga": 219, "O": 184}, "rms_displacement_along_one_axis_at_298_K_Å": {"Mg": 0.069, "Ga": 0.059, "O": 0.067}, "rms_displacement_along_one_axis_at_0_K_Å": {"Mg": 0.049, "Ga": 0.036, "O": 0.052}}, "ground_state": {"method": "r²SCAN", "program": "dft", "energy_above_hull_meV_per_atom": 106, "magnetic_order": "ferromagnetic", "kind_of_order_is_decided_in_this_method": false}, "notes_on_the_results": {"notes": ["The zone's boundary is listed only where a wave doubles the cell. The softest mode there has 40% of its kinetic energy on Ga, 32% on Mg and 28% on O, and moves the atoms mostly across the wavevector. Ga moves furthest.", "The spectrum has no gap wider than 6 cm⁻¹.", "It's calculated as a metal, without LO–TO splitting, so if the real crystal has a gap, the top of each band of modes may be too low.", "The forces are those of its calculated ferromagnetic order at 0 K.", "The remaining notes are on the crystal's structure and ground state.", "The ground state's Fermi level lies about 0.3 eV below a gap of about 5.1 eV, with 1 hole between them for every 15 atoms. The crystal's carriers and moments are those of holes in its anions' p bands. A functional without exact exchange spreads such holes too far, and so can a hybrid on the same symmetric structure. A real crystal would probably trap them, on single anions or in bonds between two, and not be a magnetic metal."]}, "run_times": {"this_property": ["r²SCAN single point (15 atoms, 8×8×8 k-mesh, spin-polarised): 25 s on 4 vCPUs (AMD EPYC).", "r²SCAN single point, 17 runs (spin-polarised): from 34 s (15 atoms, 8×8×8 k-mesh) to 2.1 min (30 atoms, 256 k-points) on 16 vCPUs (AMD EPYC), summing to 23 min.", "phonopy, phonon spectrum and thermal properties from given force constants (15 atoms): 3 s on 4 vCPUs (Intel Xeon).", "phonopy, phonon density of states from given force constants (15 atoms): 3 s on 4 vCPUs (Intel Xeon).", "phonopy, phonon dispersion from given force constants (15 atoms): 3 s on 4 vCPUs (Intel Xeon).", "Together these used 6.1 vCPU-hours."]}}